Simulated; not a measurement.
{"formula": "Mo5Si3", "space_group": "I4/mcm", "property": "dilute substitutional solute", "of": {"solute": "Al"}, "method": {"name": "r²SCAN supercell, relaxed in a fixed cell and corrected for its strain", "program": "dft", "known_error": "In pure non-magnetic metals, plain r²SCAN missed 22 measured heats of solution by 0.13 eV on average and up to 0.5, 32 changes of volume by 0.6 Å³ and up to 3.8, with transition metals' the worst, and 18 bindings with a vacancy by 0.07 eV and up to 0.2, and all three heats at saturation were 0.3 to 0.7 eV too high; no compound was checked."}, "notes": ["One atom of Al took the place of one of Si or Mo in a supercell of 48 atoms that repeats every 9.6 Å, and the atoms were relaxed in the fixed cell. Each of four unlike sites was calculated.", "No site between the atoms was calculated. Each relaxation kept its starting symmetry, so a lower form with less would have been missed. Zero-point motion and the entropy of vibrations are left out.", "An element's sites are numbered in the order in which the structure lists them."], "values": {"replaces": "Si", "site": ["Si", "8h", 0.1672, 0.6672, 0], "heat_of_solution_from_its_element_eV": -0.23, "chemical_potential_of_the_replaced_atom_for_that_heat_from_its_element_eV": -0.75, "heat_of_solution_at_saturation_eV": 0.24, "change_of_volume_Å3_per_solute_atom": 2.4}, "structure": {"cell": {"a": 9.64, "c": 4.895}, "sites": [["Mo", "4b", 0, 0.5, 0.25], ["Mo", "16k", 0.0768, 0.2239, 0], ["Si", "4a", 0, 0, 0.25], ["Si", "8h", 0.1672, 0.6672, 0]], "relaxed_in": "r²SCAN", "starting_structure": "a measured one from the Crystallography Open Database"}, "ground_state": {"method": "r²SCAN", "program": "dft", "energy_above_hull_meV_per_atom": 0, "magnetic_order": "none"}, "notes_on_the_results": {"notes": ["Its heat of solution on Si2 is −0.23 eV, counted from fcc Al (space group Fm-3m), so dissolving it gives off heat. That is for the growth of the host that favours the solute most, with a chemical potential, counted from the element at 0 K, of −0.75 eV for Si, in equilibrium with solid Mo₃Si from the Materials Project. It would be −0.20 eV on Si1, −0.03 eV on Mo1 and 0.39 eV on Mo2, in the growth that favours each. So those differences aren't site preferences. In a growth in which the host is poorest in Si, the Al prefers the site of Si2 to that of Mo1 by 0.32 eV. In a growth in which the host is poorest in Mo, the Al prefers the site of Si2 to that of Mo1 by 0.00 eV. At saturation the heat on Si2 is 0.24 eV, with chemical potentials, counted from the elements at 0 K, of −0.43 eV for Al and −0.72 eV for Si, in equilibrium with solid Mo₃Al₈ from the Materials Project and solid Mo₆AlSi from the Materials Project. The higher that is, the less dissolves.", "Relaxing moves the nearest atoms: 10 Mo by 0.03 Å outwards on average. By the cell's stress and the host's bulk modulus, each atom of Al would swell the crystal by 2.4 Å³, or 17% of a mean atom's volume. No moment was put on the solute."]}, "run_times": {"this_property": ["Choice of a supercell: 2 s on 16 vCPUs (AMD EPYC).", "r²SCAN single point, 11 runs: from 34 s (48 atoms, 3×3×3 k-mesh, spin-polarised) to 2.7 min (48 atoms, 200 k-points) on 16 vCPUs (AMD EPYC), summing to 12 min.", "r²SCAN relaxation in a fixed cell, 8 runs (48 atoms, 3×3×3 k-mesh): from 22 s (4 steps) to 64 s (5 steps) on 16 vCPUs (AMD EPYC), summing to 4.6 min.", "Together these used 4.3 vCPU-hours.", "Its runs, timed or not, include those on the perfect crystal, but not any shared ones behind its elements' energies and its competing phases."]}}